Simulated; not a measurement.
{"material": "amorphous SiO₂/largely crystalline HfO₂ with an oxide layer of 75% Ti and 25% In", "family": "dipole layers between amorphous silica and largely crystalline hafnia", "design": {"dopant": "In", "codopant": "Ti", "share": 75}, "added_cations_1e14_per_cm2": {"In": 1.81, "Ti": 5.44}, "method": "Learned potentials made this structure. NEP89 quenched the two films, and PET-MAD relaxed them, and then, with every mass set to 25 u, melted the middle of the stack at 5000 K, held it at 3200 K for 4.5 ps, cooled it to 1400 K in 9 ps and then to 100 K, and relaxed it. r²SCAN at 500 eV (PAW, Γ point, dipole correction) then relaxed it for up to 12 steps, towards 0.12 eV/Å. Atoms tagged 0 stayed where the potentials put them, and those tagged 2 moved as one body. The undoped stacks' and crystalline oxides' values were calculated beforehand in the DFT code, with the same PAW files. A threshold shift is the vacuum step of a blank, which is the same stack with a layer of HfO₂, less this stack's.", "check_against_measurements": "This method missed its check: for six elements, differences between mean shifts were 0.32 V off, where 0.25 was allowed and predicting no change gives 0.44. That supports a large change's direction, and not its size. The other quantities are unchecked. No measured shift was compared for In. Measured with Ti alone, in other stacks: about +0.25 V for 1 nm of its oxide (Maeng et al., Applied Physics Letters 96, 082905, 2010).", "limits": "There is no silicon channel, gate metal or fixed charge, and the layer was put at the interface by hand. The potentials have no explicit long-range electrostatics. PET-MAD's energies favour large dipoles more than r²SCAN's do, so it probably exaggerates differences between layers. The slab's free faces can set its gap. The melt's height is fixed by an assumed volume for each oxide, which the added thickness mostly repeats.", "note": "This is one small glass. Its step scatters from glass to glass by 0.6 to 1.2 V, depending on the layer, so only the mean of many is a prediction. A state's shares are as the DFT code divides it among the atoms, and another division would give other shares.", "zero_of_the_shifts": "The blank only adds HfO₂ to HfO₂, which should shift nothing, yet its vacuum step lies 0.26 ± 0.05 V from that of the stack with no layer, for an unknown cause. So the zero of these shifts is unsure by about that much, and those from the blank were mostly more negative than the measured ones. This layer's mean shift is negative from the blank and positive from the stack with no layer, so the calculation doesn't show which way it moves a threshold.", "threshold_shift_of_all_cells_V": {"mean": -0.133, "standard_error": 0.06, "cells": 127, "mean_from_the_stack_with_no_layer": 0.128}, "r2SCAN": {"vacuum_step_hafnia_less_silica_eV": -2.099, "slab_gap_eV": 2.728, "highest_filled_state_shares": {"O": 0.95, "Si": 0.03, "Hf": 0.0, "Ti": 0.0, "In": 0.02}, "lowest_empty_state_shares": {"O": 0.21, "Si": 0.0, "Hf": 0.04, "Ti": 0.74, "In": 0.0}, "threshold_shift_V": 0.54, "largest_force_left_eV_per_angstrom": 0.089, "dopants": {"In": {"effective_coordination_number": 3.99, "oxygen_bond_angstrom": 2.051, "share_of_its_oxygens_on_Si": 0.5, "share_of_its_oxygens_on_Hf": 0.38}, "Ti": {"effective_coordination_number": 4.58, "oxygen_bond_angstrom": 1.898, "share_of_its_oxygens_on_Si": 0.27, "share_of_its_oxygens_on_Hf": 0.73}}, "Si_O_Si_bridges": 41, "oxygens_on_one_Si": 14, "O_O_bonds": 0}, "structure_from_the_learned_potentials": {"cell_angstrom": [10.5, 10.5, 29.0], "elements": "O O Si O O O O Si Si O O Si O O O Si O O Si Si Si O O Si O O O Si O O Si Si O O O O O Si Si O O O Si Si O O Si O O Si O O O O O O O O O Si O Si Si O O O O Si Si O O Si O Hf O Hf O Hf Hf O O Hf Hf O O O O Hf O O O O O O O Hf O Hf O Hf O Hf O O Hf O O Hf O O O Hf O Hf O O O O O Hf O O O Hf O O O O Hf Hf O Hf Hf Hf O O O Hf O O O O O Hf O O Ti O O Ti Ti O O O O O O O O Ti Ti In O In O Ti O", "tags": "01110100010100111001001000001100110001001010111011101010000110101111011111221112112122221122211211111212211122222222111112111212122112122221122211111111111111111111111", "positions_angstrom": [[2.293, 9.936, 7.154], [7.786, 0.541, 9.982], [6.113, 5.866, 16.472], [3.159, 8.872, 13.672], [10.026, 10.475, 7.36], [9.562, 8.199, 11.082], [7.614, 9.796, 6.051], [3.198, 8.731, 6.56], [0.568, 2.601, 8.627], [4.363, 2.808, 11.245], [9.346, 1.275, 5.263], [4.863, 1.376, 11.727], [1.461, 1.271, 8.635], [9.196, 4.045, 5.394], [7.483, 3.496, 13.927], [6.541, 6.304, 9.752], [10.138, 5.87, 14.991], [6.15, 9.936, 8.206], [1.002, 10.329, 8.054], [7.576, 2.061, 13.175], [3.392, 6.002, 7.436], [3.493, 7.612, 7.713], [8.566, 2.188, 11.918], [0.441, 7.893, 5.76], [5.853, 1.203, 6.245], [0.282, 7.858, 7.401], [1.754, 5.787, 7.503], [6.083, 5.442, 6.702], [8.114, 6.11, 10.116], [5.181, 0.36, 10.501], [0.398, 6.431, 8.212], [9.341, 2.633, 6.183], [5.342, 5.408, 10.536], [3.52, 7.574, 11.304], [2.081, 8.043, 5.488], [0.166, 2.857, 7.085], [4.703, 9.292, 6.078], [4.884, 6.717, 11.465], [6.062, 10.117, 6.59], [10.09, 9.16, 5.178], [0.934, 3.615, 13.319], [6.029, 2.026, 8.705], [2.438, 8.093, 12.421], [9.2, 10.286, 5.954], [0.806, 9.368, 9.34], [1.358, 3.729, 9.419], [3.43, 10.438, 13.955], [9.614, 5.577, 7.616], [10.069, 0.277, 11.176], [4.166, 5.221, 14.18], [9.698, 2.313, 9.498], [6.267, 6.156, 8.145], [2.554, 5.148, 14.476], [4.55, 5.86, 6.235], [3.65, 0.735, 12.566], [10.116, 6.56, 5.248], [7.469, 5.895, 5.928], [5.995, 3.833, 6.706], [8.076, 2.392, 7.163], [6.305, 0.549, 9.372], [6.186, 1.466, 12.64], [9.087, 5.544, 6.039], [9.036, 1.366, 10.61], [3.85, 4.76, 8.406], [1.467, 9.198, 11.795], [8.069, 7.806, 18.521], [6.066, 7.607, 10.698], [0.195, 9.345, 10.83], [6.465, 2.39, 7.188], [4.379, 3.616, 13.965], [0.279, 6.426, 9.791], [9.515, 6.58, 10.84], [1.03, 2.041, 18.059], [7.854, 2.944, 15.772], [4.7, 0.544, 21.812], [8.192, 1.806, 23.391], [6.554, 9.503, 16.662], [1.279, 6.076, 19.634], [2.804, 3.252, 18.331], [6.438, 2.957, 23.82], [6.2, 1.914, 19.772], [8.162, 1.029, 19.689], [9.938, 4.391, 22.289], [6.443, 1.693, 16.65], [4.7, 5.794, 21.806], [9.945, 0.515, 23.765], [1.189, 0.549, 21.808], [4.694, 7.053, 23.388], [4.781, 0.128, 14.844], [10.484, 0.432, 15.861], [9.948, 8.206, 23.818], [8.196, 8.522, 22.005], [4.697, 8.52, 22.0], [8.66, 10.447, 18.108], [9.073, 5.494, 17.839], [4.693, 1.806, 23.391], [1.115, 7.536, 18.116], [4.786, 5.756, 19.644], [4.461, 1.62, 17.933], [2.514, 3.011, 14.336], [5.645, 6.677, 17.821], [1.19, 1.806, 23.39], [9.905, 2.056, 19.931], [1.189, 3.273, 21.998], [1.191, 7.057, 23.385], [2.833, 9.849, 20.102], [4.738, 9.494, 18.373], [9.963, 3.513, 18.296], [6.449, 0.515, 23.763], [4.692, 3.268, 21.996], [2.942, 5.764, 23.75], [9.945, 9.643, 22.292], [8.188, 5.799, 21.808], [2.941, 4.387, 22.286], [8.19, 3.272, 22.0], [1.184, 5.797, 21.805], [6.54, 9.924, 20.072], [2.953, 4.665, 20.146], [7.386, 6.563, 15.748], [9.928, 8.716, 18.56], [9.872, 4.7, 20.121], [2.942, 8.204, 23.816], [2.879, 1.901, 19.877], [4.591, 0.612, 19.73], [6.59, 4.735, 20.039], [6.443, 5.764, 23.764], [10.019, 7.226, 20.003], [6.442, 8.205, 23.822], [2.709, 8.814, 18.322], [6.448, 9.639, 22.294], [8.2, 0.548, 21.809], [1.044, 0.868, 19.78], [8.278, 6.075, 19.73], [6.441, 4.39, 22.29], [3.21, 7.096, 19.387], [9.94, 2.958, 23.818], [2.942, 0.514, 23.758], [8.194, 7.054, 23.392], [2.941, 2.955, 23.816], [9.527, 8.349, 16.447], [9.951, 9.963, 20.216], [1.194, 8.523, 21.994], [9.939, 5.765, 23.76], [2.945, 9.639, 22.291], [4.772, 6.147, 12.985], [9.812, 5.702, 12.147], [1.527, 0.822, 16.476], [1.054, 10.07, 18.189], [6.656, 4.331, 16.779], [0.603, 5.418, 13.477], [6.063, 2.897, 18.148], [1.272, 4.627, 18.226], [8.065, 1.171, 14.518], [4.621, 4.172, 18.27], [4.842, 5.806, 15.519], [9.661, 3.252, 16.334], [2.24, 0.881, 14.574], [6.221, 7.289, 20.136], [1.568, 6.85, 12.884], [6.382, 8.446, 18.792], [9.125, 6.563, 16.267], [8.498, 10.184, 16.006], [2.486, 2.721, 16.301], [3.295, 3.638, 9.869], [3.032, 10.034, 16.686], [5.139, 0.141, 16.599], [8.015, 2.734, 18.37]]}, "structure_after_r2SCAN": {"cell_angstrom": [10.5, 10.5, 29.0], "elements": "O O Si O O O O Si Si O O Si O O O Si O O Si Si Si O O Si O O O Si O O Si Si O O O O O Si Si O O O Si Si O O Si O O Si O O O O O O O O O Si O Si Si O O O O Si Si O O Si O Hf O Hf O Hf Hf O O Hf Hf O O O O Hf O O O O O O O Hf O Hf O Hf O Hf O O Hf O O Hf O O O Hf O Hf O O O O O Hf O O O Hf O O O O Hf Hf O Hf Hf Hf O O O Hf O O O O O Hf O O Ti O O Ti Ti O O O O O O O O Ti Ti In O In O Ti O", "tags": "01110100010100111001001000001100110001001010111011101010000110101111011111221112112122221122211211111212211122222222111112111212122112122221122211111111111111111111111", "positions_angstrom": [[2.293, 9.936, 7.154], [7.786, 0.545, 9.992], [6.134, 5.86, 16.516], [3.136, 8.861, 13.723], [10.026, 10.475, 7.36], [9.571, 8.191, 11.091], [7.614, 9.796, 6.051], [3.198, 8.731, 6.56], [0.568, 2.601, 8.627], [4.296, 2.797, 11.308], [9.346, 1.275, 5.263], [4.866, 1.374, 11.752], [1.461, 1.271, 8.635], [9.196, 4.045, 5.394], [7.513, 3.492, 13.95], [6.538, 6.296, 9.754], [10.174, 5.861, 15.029], [6.15, 9.936, 8.206], [1.002, 10.329, 8.054], [7.589, 2.056, 13.194], [3.392, 6.002, 7.436], [3.493, 7.612, 7.713], [8.581, 2.173, 11.94], [0.441, 7.893, 5.76], [5.853, 1.203, 6.245], [0.282, 7.858, 7.401], [1.754, 5.787, 7.503], [6.083, 5.442, 6.702], [8.109, 6.105, 10.123], [5.186, 0.378, 10.511], [0.398, 6.431, 8.212], [9.341, 2.633, 6.183], [5.34, 5.396, 10.542], [3.539, 7.575, 11.347], [2.081, 8.043, 5.488], [0.166, 2.857, 7.085], [4.703, 9.292, 6.078], [4.895, 6.705, 11.485], [6.062, 10.117, 6.59], [10.09, 9.16, 5.178], [0.966, 3.627, 13.34], [6.029, 2.026, 8.705], [2.439, 8.09, 12.445], [9.2, 10.286, 5.954], [0.813, 9.368, 9.344], [1.367, 3.721, 9.427], [3.445, 10.424, 13.999], [9.614, 5.577, 7.616], [10.072, 0.268, 11.182], [4.194, 5.232, 14.22], [9.702, 2.309, 9.507], [6.267, 6.156, 8.145], [2.583, 5.157, 14.505], [4.55, 5.86, 6.235], [3.681, 0.696, 12.606], [10.116, 6.56, 5.248], [7.469, 5.895, 5.928], [5.995, 3.833, 6.706], [8.076, 2.392, 7.163], [6.308, 0.552, 9.373], [6.186, 1.485, 12.665], [9.087, 5.544, 6.039], [9.042, 1.361, 10.618], [3.85, 4.76, 8.406], [1.469, 9.19, 11.81], [8.075, 7.847, 18.634], [6.072, 7.592, 10.715], [0.205, 9.341, 10.832], [6.465, 2.39, 7.188], [4.423, 3.62, 14.053], [0.277, 6.409, 9.794], [9.515, 6.574, 10.837], [1.044, 2.049, 18.108], [7.851, 2.936, 15.792], [4.707, 0.584, 21.876], [8.199, 1.846, 23.455], [6.551, 9.49, 16.748], [1.282, 6.085, 19.697], [2.806, 3.261, 18.377], [6.445, 2.997, 23.884], [6.199, 1.92, 19.827], [8.171, 1.048, 19.743], [9.945, 4.432, 22.353], [6.466, 1.671, 16.708], [4.707, 5.834, 21.871], [9.952, 0.556, 23.829], [1.196, 0.59, 21.872], [4.701, 7.094, 23.452], [4.8, 0.097, 14.89], [10.493, 0.441, 15.929], [9.955, 8.247, 23.882], [8.203, 8.562, 22.069], [4.704, 8.561, 22.064], [8.686, 10.482, 18.156], [9.073, 5.52, 17.9], [4.7, 1.846, 23.455], [1.12, 7.541, 18.194], [4.792, 5.761, 19.705], [4.465, 1.62, 17.984], [2.546, 3.027, 14.371], [5.687, 6.643, 17.884], [1.197, 1.847, 23.454], [9.917, 2.079, 19.98], [1.196, 3.314, 22.062], [1.198, 7.097, 23.449], [2.834, 9.865, 20.158], [4.742, 9.502, 18.45], [9.961, 3.525, 18.345], [6.456, 0.556, 23.827], [4.699, 3.308, 22.06], [2.949, 5.804, 23.814], [9.952, 9.684, 22.356], [8.195, 5.84, 21.872], [2.948, 4.427, 22.35], [8.197, 3.313, 22.064], [1.191, 5.837, 21.869], [6.55, 9.945, 20.139], [2.956, 4.687, 20.208], [7.413, 6.555, 15.799], [9.941, 8.725, 18.628], [9.88, 4.73, 20.178], [2.949, 8.244, 23.88], [2.884, 1.92, 19.932], [4.591, 0.628, 19.79], [6.596, 4.76, 20.125], [6.45, 5.804, 23.828], [10.026, 7.248, 20.079], [6.449, 8.246, 23.886], [2.72, 8.819, 18.379], [6.455, 9.68, 22.358], [8.207, 0.589, 21.874], [1.05, 0.882, 19.834], [8.282, 6.104, 19.795], [6.448, 4.431, 22.355], [3.224, 7.105, 19.438], [9.947, 2.998, 23.882], [2.949, 0.555, 23.822], [8.201, 7.094, 23.456], [2.948, 2.996, 23.88], [9.523, 8.34, 16.525], [9.954, 9.991, 20.276], [1.202, 8.564, 22.058], [9.946, 5.806, 23.824], [2.952, 9.68, 22.355], [4.806, 6.134, 13.006], [9.802, 5.7, 12.158], [1.542, 0.826, 16.525], [1.07, 10.073, 18.244], [6.649, 4.314, 16.802], [0.588, 5.413, 13.477], [6.071, 2.888, 18.195], [1.274, 4.632, 18.292], [8.069, 1.16, 14.545], [4.636, 4.156, 18.354], [4.861, 5.847, 15.558], [9.641, 3.27, 16.392], [2.274, 0.884, 14.625], [6.198, 7.311, 20.201], [1.586, 6.832, 12.892], [6.375, 8.463, 18.861], [9.154, 6.548, 16.307], [8.493, 10.173, 16.06], [2.497, 2.74, 16.343], [3.316, 3.604, 9.844], [3.058, 10.054, 16.754], [5.144, 0.136, 16.653], [8.008, 2.753, 18.434]]}, "run_times": ["melt and quench of 2 cells with the learned potential PET-MAD, 64 runs (167 atoms): 2,274 to 6,223 s each on 4 vCPUs (AMD EPYC, Intel Xeon).", "r²SCAN relaxation, 128 runs (167 atoms): 106 to 886 s each on 16 vCPUs (AMD EPYC, Intel Xeon).", "HSE06 single point, 4 runs (167 atoms): 436 to 831 s each on 16 vCPUs (AMD EPYC, Intel Xeon)."]}